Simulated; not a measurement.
{"material": "amorphous SiO₂/largely crystalline HfO₂ with an oxide layer of 75% Ag and 25% Sr", "family": "dipole layers between amorphous silica and largely crystalline hafnia", "design": {"dopant": "Ag", "codopant": "Sr", "share": 25}, "added_cations_1e14_per_cm2": {"Ag": 5.44, "Sr": 1.81}, "method": "Learned potentials made this structure. NEP89 quenched the two films, and PET-MAD relaxed them, and then, with every mass set to 25 u, melted the middle of the stack at 5000 K, held it at 3200 K for 4.5 ps, cooled it to 1400 K in 9 ps and then to 100 K, and relaxed it. r²SCAN at 500 eV (PAW, Γ point, dipole correction) then relaxed it for up to 12 steps, towards 0.12 eV/Å. Atoms tagged 0 stayed where the potentials put them, and those tagged 2 moved as one body. The undoped stacks' and crystalline oxides' values were calculated beforehand in the DFT code, with the same PAW files. A threshold shift is the vacuum step of a blank, which is the same stack with a layer of HfO₂, less this stack's.", "check_against_measurements": "This method missed its check: for six elements, differences between mean shifts were 0.32 V off, where 0.25 was allowed and predicting no change gives 0.44. That supports a large change's direction, and not its size. The other quantities are unchecked. No measured shift was compared for Ag. Measured with Sr alone, in other stacks: the most negative of five caps of unknown dose (Kirsch et al., Applied Physics Letters, 2008), whose shifts were 0.25 to 0.6 V in size (Sivasubramani et al., VLSI Symposium 2007).", "limits": "There is no silicon channel, gate metal or fixed charge, and the layer was put at the interface by hand. The potentials have no explicit long-range electrostatics. PET-MAD's energies favour large dipoles more than r²SCAN's do, so it probably exaggerates differences between layers. The slab's free faces can set its gap. The melt's height is fixed by an assumed volume for each oxide, which the added thickness mostly repeats.", "note": "This is one small glass. Its step scatters from glass to glass by 0.6 to 1.2 V, depending on the layer, so only the mean of many is a prediction. A state's shares are as the DFT code divides it among the atoms, and another division would give other shares.", "zero_of_the_shifts": "The blank only adds HfO₂ to HfO₂, which should shift nothing, yet its vacuum step lies 0.26 ± 0.05 V from that of the stack with no layer, for an unknown cause. So the zero of these shifts is unsure by about that much, and those from the blank were mostly more negative than the measured ones.", "threshold_shift_of_all_cells_V": {"mean": -1.051, "standard_error": 0.075, "cells": 123, "mean_from_the_stack_with_no_layer": -0.787}, "r2SCAN": {"vacuum_step_hafnia_less_silica_eV": -1.308, "slab_gap_eV": 2.412, "highest_filled_state_shares": {"O": 0.49, "Si": 0.01, "Hf": 0.03, "Ag": 0.47, "Sr": 0.0}, "lowest_empty_state_shares": {"O": 0.4, "Si": 0.02, "Hf": 0.04, "Ag": 0.53, "Sr": 0.01}, "threshold_shift_V": 0.018, "largest_force_left_eV_per_angstrom": 0.072, "dopants": {"Ag": {"effective_coordination_number": 2.78, "oxygen_bond_angstrom": 2.248, "share_of_its_oxygens_on_Si": 0.6, "share_of_its_oxygens_on_Hf": 0.53}, "Sr": {"effective_coordination_number": 5.01, "oxygen_bond_angstrom": 2.461, "share_of_its_oxygens_on_Si": 0.4, "share_of_its_oxygens_on_Hf": 0.6}}, "Si_O_Si_bridges": 45, "oxygens_on_one_Si": 6, "O_O_bonds": 0}, "structure_from_the_learned_potentials": {"cell_angstrom": [10.5, 10.5, 28.0], "elements": "O Si O Si O O O Si Si Si Si O O O O O O O Si O O O O O O O O Si Si O O O Si Si Si Si O O O O O Si O Si Si O O Si O O O Si Si Si O O Si O O O O O O O O O O Si Si O O Si O O O Hf Hf O O O O Hf Hf O O Hf O O O Hf Hf O Hf O O O O O O Hf Hf Hf O Hf Hf O O O O O O O O O Hf Hf Hf O O O O Hf Hf O O O Hf O O Hf O Hf Hf O Hf O O O O Hf O O O O O Ag O Ag Sr O O Sr O Ag Ag Ag Ag", "tags": "0001110010001000011100110010001011000011000011100001111111001111101111101221112211222212211111211122221112111111111222212222221111212121221222221111111111111", "positions_angstrom": [[5.39, 8.342, 5.655], [2.246, 3.444, 5.738], [2.34, 6.485, 7.723], [3.583, 8.985, 10.721], [9.15, 5.138, 10.53], [6.869, 9.171, 13.043], [1.194, 2.421, 5.021], [0.856, 8.887, 6.237], [7.812, 4.468, 9.91], [4.861, 2.137, 6.353], [2.404, 6.354, 6.093], [0.125, 1.775, 7.346], [9.463, 9.575, 10.457], [1.341, 10.381, 5.799], [5.27, 7.155, 7.97], [6.27, 3.005, 6.365], [5.158, 4.375, 8.213], [3.264, 3.774, 9.838], [1.98, 1.049, 10.852], [5.881, 6.568, 13.188], [3.773, 2.955, 5.446], [7.704, 4.504, 8.249], [8.836, 0.424, 12.682], [3.596, 4.483, 12.493], [3.962, 6.274, 5.725], [1.108, 8.76, 7.834], [2.523, 8.073, 9.878], [6.443, 4.4, 7.218], [5.823, 9.786, 6.268], [7.312, 9.922, 5.679], [7.265, 0.4, 9.942], [1.628, 7.661, 5.498], [7.041, 5.608, 12.329], [6.768, 1.73, 10.694], [0.986, 2.712, 8.326], [5.941, 8.342, 8.826], [6.418, 5.698, 6.226], [5.719, 9.681, 7.897], [3.212, 0.067, 10.51], [10.392, 8.883, 13.087], [4.353, 1.982, 7.904], [0.433, 1.247, 5.842], [5.031, 0.62, 5.795], [8.786, 10.09, 6.232], [9.973, 9.961, 11.981], [5.065, 8.604, 10.165], [3.436, 8.676, 12.28], [1.553, 7.498, 8.736], [9.752, 8.802, 5.969], [9.444, 0.815, 5.38], [1.853, 4.984, 5.403], [2.663, 3.867, 11.356], [0.173, 5.109, 10.049], [7.109, 7.66, 13.612], [0.846, 0.318, 11.719], [2.421, 2.298, 11.828], [7.313, 0.23, 13.256], [5.372, 2.384, 10.203], [0.121, 3.906, 8.973], [8.699, 10.322, 7.847], [7.521, 8.35, 9.18], [8.154, 6.797, 12.676], [6.694, 5.38, 10.712], [0.433, 6.587, 9.443], [1.474, 1.706, 9.483], [2.088, 3.343, 7.337], [1.266, 4.711, 11.19], [8.294, 9.798, 9.342], [4.519, 3.132, 9.044], [7.838, 2.903, 10.38], [6.466, 1.251, 12.248], [5.295, 6.881, 6.368], [6.153, 9.367, 17.288], [7.772, 0.579, 22.975], [7.444, 9.329, 21.162], [4.76, 6.052, 18.844], [7.457, 0.556, 17.487], [0.782, 7.588, 19.323], [10.213, 0.584, 22.924], [4.915, 9.336, 20.965], [0.575, 5.853, 17.275], [1.754, 4.087, 17.258], [1.081, 4.079, 21.45], [2.521, 4.078, 22.977], [4.962, 7.584, 22.924], [8.918, 5.829, 22.55], [8.801, 7.651, 18.814], [7.772, 4.079, 22.979], [2.194, 2.329, 21.163], [9.837, 2.399, 18.842], [7.405, 7.585, 17.241], [1.108, 9.34, 17.351], [7.113, 4.012, 17.349], [6.155, 0.547, 19.339], [2.522, 0.578, 22.977], [6.198, 4.119, 15.675], [8.801, 0.56, 18.991], [0.831, 0.61, 19.296], [7.444, 2.33, 21.163], [3.666, 5.828, 22.552], [3.667, 9.328, 22.55], [6.331, 4.081, 21.452], [8.659, 4.038, 19.119], [9.749, 5.778, 18.834], [10.058, 9.323, 18.777], [2.194, 9.329, 21.162], [3.654, 0.311, 18.607], [6.141, 7.599, 19.351], [2.417, 4.155, 15.473], [0.73, 4.065, 19.273], [0.617, 2.292, 17.214], [5.711, 4.101, 19.043], [5.925, 2.002, 17.295], [7.374, 7.679, 15.194], [4.752, 2.136, 18.842], [1.081, 0.579, 21.451], [8.918, 2.33, 22.552], [10.213, 4.085, 22.921], [10.167, 2.336, 20.966], [8.76, 9.448, 17.018], [7.772, 7.579, 22.976], [1.082, 7.579, 21.449], [8.917, 9.329, 22.551], [2.522, 7.578, 22.975], [10.166, 9.338, 20.965], [10.165, 5.838, 20.965], [4.961, 9.304, 18.887], [3.116, 5.498, 17.887], [8.298, 5.708, 17.267], [1.995, 7.37, 17.508], [2.194, 5.828, 21.162], [2.004, 0.784, 17.497], [6.331, 7.579, 21.451], [3.065, 2.656, 17.977], [6.331, 0.579, 21.45], [5.762, 6.315, 17.192], [7.444, 5.828, 21.164], [10.213, 7.584, 22.921], [2.75, 7.508, 15.747], [3.667, 2.328, 22.552], [4.916, 2.335, 20.968], [4.962, 4.083, 22.923], [4.963, 0.581, 22.923], [4.915, 5.838, 20.967], [3.6, 7.84, 18.707], [9.512, 9.155, 15.024], [7.26, 4.176, 12.938], [5.274, 3.127, 13.404], [4.344, 5.637, 15.205], [7.085, 0.678, 14.801], [8.42, 2.383, 17.165], [2.115, 9.171, 14.196], [2.763, 0.568, 15.65], [7.939, 2.93, 14.633], [2.628, 2.395, 14.241], [4.895, 0.854, 15.268], [3.486, 6.574, 12.266]]}, "structure_after_r2SCAN": {"cell_angstrom": [10.5, 10.5, 28.0], "elements": "O Si O Si O O O Si Si Si Si O O O O O O O Si O O O O O O O O Si Si O O O Si Si Si Si O O O O O Si O Si Si O O Si O O O Si Si Si O O Si O O O O O O O O O O Si Si O O Si O O O Hf Hf O O O O Hf Hf O O Hf O O O Hf Hf O Hf O O O O O O Hf Hf Hf O Hf Hf O O O O O O O O O Hf Hf Hf O O O O Hf Hf O O O Hf O O Hf O Hf Hf O Hf O O O O Hf O O O O O Ag O Ag Sr O O Sr O Ag Ag Ag Ag", "tags": "0001110010001000011100110010001011000011000011100001111111001111101111101221112211222212211111211122221112111111111222212222221111212121221222221111111111111", "positions_angstrom": [[5.39, 8.342, 5.655], [2.246, 3.444, 5.738], [2.34, 6.485, 7.723], [3.594, 9.015, 10.69], [9.151, 5.136, 10.524], [6.753, 9.234, 12.87], [1.194, 2.421, 5.021], [0.856, 8.887, 6.237], [7.832, 4.443, 9.891], [4.861, 2.137, 6.353], [2.404, 6.354, 6.093], [0.125, 1.775, 7.346], [9.467, 9.622, 10.388], [1.341, 10.381, 5.799], [5.27, 7.155, 7.97], [6.27, 3.005, 6.365], [5.158, 4.375, 8.213], [3.23, 3.758, 9.793], [1.967, 1.05, 10.838], [5.821, 6.538, 12.988], [3.773, 2.955, 5.446], [7.704, 4.504, 8.249], [8.829, 0.4, 12.665], [3.662, 4.491, 12.396], [3.962, 6.274, 5.725], [1.108, 8.76, 7.834], [2.534, 8.093, 9.857], [6.443, 4.4, 7.218], [5.823, 9.786, 6.268], [7.312, 9.922, 5.679], [7.222, 0.389, 9.928], [1.628, 7.661, 5.498], [7.068, 5.617, 12.241], [6.769, 1.745, 10.659], [0.986, 2.712, 8.326], [5.941, 8.342, 8.826], [6.418, 5.698, 6.226], [5.719, 9.681, 7.897], [3.214, 0.09, 10.488], [10.326, 8.774, 12.913], [4.353, 1.982, 7.904], [0.433, 1.247, 5.842], [5.031, 0.62, 5.795], [8.786, 10.09, 6.232], [9.947, 9.951, 11.914], [5.074, 8.619, 10.156], [3.473, 8.675, 12.238], [1.553, 7.498, 8.736], [9.752, 8.802, 5.969], [9.444, 0.815, 5.38], [1.853, 4.984, 5.403], [2.67, 3.864, 11.325], [0.177, 5.108, 10.052], [6.961, 7.708, 13.409], [0.845, 0.299, 11.718], [2.412, 2.304, 11.789], [7.287, 0.243, 13.196], [5.378, 2.417, 10.193], [0.121, 3.906, 8.973], [8.699, 10.322, 7.847], [7.519, 8.346, 9.172], [8.089, 6.9, 12.526], [6.68, 5.329, 10.653], [0.441, 6.588, 9.453], [1.446, 1.682, 9.468], [2.088, 3.343, 7.337], [1.268, 4.704, 11.189], [8.265, 9.807, 9.321], [4.511, 3.137, 9.034], [7.877, 2.873, 10.332], [6.488, 1.322, 12.226], [5.295, 6.881, 6.368], [5.841, 9.418, 16.915], [7.441, 0.617, 22.609], [7.113, 9.367, 20.796], [4.436, 6.084, 18.504], [7.18, 0.605, 16.989], [0.484, 7.619, 18.967], [9.882, 0.622, 22.558], [4.584, 9.373, 20.6], [0.281, 5.895, 16.913], [1.448, 4.125, 16.89], [0.75, 4.117, 21.085], [2.19, 4.116, 22.611], [4.631, 7.621, 22.558], [8.587, 5.867, 22.185], [8.504, 7.667, 18.549], [7.441, 4.117, 22.613], [1.864, 2.367, 20.797], [9.513, 2.446, 18.461], [7.106, 7.617, 17.021], [0.811, 9.37, 17.004], [6.773, 4.124, 17.014], [5.84, 0.582, 18.986], [2.191, 0.616, 22.611], [5.883, 4.098, 15.331], [8.502, 0.628, 18.534], [0.514, 0.648, 18.94], [7.113, 2.368, 20.798], [3.335, 5.866, 22.186], [3.336, 9.365, 22.185], [6.0, 4.118, 21.086], [8.326, 4.07, 18.755], [9.462, 5.804, 18.477], [9.755, 9.36, 18.424], [1.863, 9.367, 20.796], [3.338, 0.358, 18.292], [5.842, 7.649, 18.965], [2.06, 4.278, 15.098], [0.406, 4.106, 18.904], [0.314, 2.328, 16.839], [5.391, 4.129, 18.721], [5.644, 2.042, 16.956], [7.141, 7.712, 14.988], [4.456, 2.17, 18.486], [0.75, 0.617, 21.085], [8.587, 2.367, 22.186], [9.882, 4.122, 22.555], [9.836, 2.374, 20.601], [8.474, 9.394, 16.722], [7.442, 7.617, 22.61], [0.751, 7.617, 21.083], [8.586, 9.367, 22.185], [2.191, 7.615, 22.609], [9.835, 9.376, 20.599], [9.834, 5.876, 20.6], [4.663, 9.374, 18.525], [2.798, 5.516, 17.577], [8.04, 5.763, 16.92], [1.703, 7.397, 17.179], [1.863, 5.865, 20.796], [1.704, 0.828, 17.183], [6.0, 7.617, 21.085], [2.769, 2.694, 17.604], [6.0, 0.616, 21.084], [5.525, 6.206, 16.893], [7.114, 5.866, 20.799], [9.882, 7.622, 22.556], [2.539, 7.515, 15.46], [3.336, 2.366, 22.187], [4.586, 2.373, 20.602], [4.631, 4.121, 22.558], [4.632, 0.618, 22.557], [4.584, 5.876, 20.601], [3.324, 7.877, 18.335], [9.402, 8.891, 14.829], [7.444, 4.227, 12.871], [5.393, 3.067, 13.454], [4.059, 5.653, 14.865], [7.029, 0.631, 14.746], [8.144, 2.49, 16.732], [1.977, 9.197, 13.963], [2.573, 0.536, 15.404], [8.287, 3.226, 14.561], [2.584, 2.405, 14.172], [4.718, 0.756, 15.025], [3.487, 6.566, 12.011]]}, "run_times": ["melt and quench of 2 cells with the learned potential PET-MAD, 64 runs (157 atoms): 2,708 to 5,599 s each on 4 vCPUs (AMD EPYC, Intel Xeon).", "r²SCAN relaxation, 125 runs (157 atoms): 108 to 845 s each on 16 vCPUs (AMD EPYC, Intel Xeon).", "HSE06 single point, 4 runs (157 atoms): 424 to 968 s each on 16 vCPUs (AMD EPYC, Intel Xeon)."]}